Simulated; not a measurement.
{"formula": "NbIrIn", "space_group": "P-62m", "property": "Mössbauer parameters", "of": {"nucleus": "193Ir"}, "method": {"name": "r²SCAN", "program": "dft", "known_error": "These runs use's own PAW data, which differ from the ground state's."}, "notes": ["Spin–orbit coupling is left out, which can move the gradients at and beside Ir and In. In our tests it moved some heavy elements' by next to nothing, and Bi's in Bi₂Se₃ by over half.", "The line was fitted to shifts from −2.26 to +0.26 mm/s, so one outside that range may be further off."], "values": {"sites": {"Ir1": {"isomer_shift_mm_per_s": -0.44, "quadrupole_splitting_mm_per_s": 1.69, "Vzz_1e21_V_per_m2": 11.0, "asymmetry": 0, "Vzz_axis": "along c (towards a neighbouring Ir)"}, "Ir2": {"isomer_shift_mm_per_s": 0.35, "quadrupole_splitting_mm_per_s": 1.6, "Vzz_1e21_V_per_m2": 10.4, "asymmetry": 0, "Vzz_axis": "along c (towards a neighbouring Ir)"}}, "mean_isomer_shift_mm_per_s": 0.08}, "structure": {"cell": {"a": 7.747, "c": 2.981}, "sites": [["Nb", "3f", 0.3704, 0, 0], ["Ir", "1a", 0, 0, 0], ["Ir", "2d", "1/3", "2/3", 0.5], ["In", "3g", 0.7054, 0, 0.5]], "relaxed_in": "r²SCAN", "starting_structure": "a calculated one from the Open Quantum Materials Database"}, "ground_state": {"method": "r²SCAN", "program": "dft", "energy_above_hull_meV_per_atom": 61, "magnetic_order": "none"}, "notes_on_the_results": {"notes": ["The parameters are for atoms at rest. Velocities are for the γ ray of 73 keV. The splitting has the sign of eQVzz, for the ground level's tabulated quadrupole moment Q of +751 mb (Stone, IAEA, INDC(NDS)-0833, 2021). A site's number counts its element's sites in the structure's order.", "By Löwdin's projections in the DFT code, Ir1's d orbitals hold 8.07 electrons, and dxy + dx²−y² − (dxz + dyz)/2 − dz² is −0.07, with z along the axis of Vzz; Ir2's d orbitals hold 7.95 electrons, and dxy + dx²−y² − (dxz + dyz)/2 − dz² is +0.06, with z along the axis of Vzz. These counts move charge from anions to cations, so they compare only between sites with like neighbours, and to about 0.03 electron. A positive imbalance makes Vzz more positive, but uneven p orbitals, which aren't counted, often outweigh it.", "The isomer shift is against Ir metal, from the density at the nucleus by a straight line that is fitted to the measured shifts of 7 sites. So few sites make the known error itself unsure, and five of them are complex ions, which we calculated in salts of our own choice."]}, "run_times": {"this_property": ["r²SCAN single point with electric field gradients (9 atoms, 3,267 k-points): 2.3 min on 4 vCPUs (Intel Xeon).", "r²SCAN single point with electric field gradients on a coarser k-mesh as a check (9 atoms, 1,701 k-points): 96 s on 4 vCPUs (Intel Xeon).", "r²SCAN single point (9 atoms, 833 k-points): 62 s on 4 vCPUs (Intel Xeon).", "Together these used 20 vCPU-minutes."]}}